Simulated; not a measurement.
{"formula": "Cs3LiTi7O16", "space_group": "P1", "property": "point defect", "of": {"defect": "interstitial O"}, "method": {"name": "DD-RSH-CAM supercell at one k-point, with the atoms held where r²SCAN left them after a search in PBEsol, and corrected for its size", "program": "VASP 6.6.1, with our DFT code for the band gap and the permittivities, and pydefect 0.10.1 for the correction"}, "notes": ["Charges from +2 to −2 were calculated, in a supercell of 81 atoms whose images lie 10.3 Å apart. There, at one mean-value k-point, away from Γ, VASP relaxed 18 defect structures with PBEsol, and then, with r²SCAN, the best at each charge that the defect held. A relaxation stops, often at its first step in the second functional, once it is predicted to gain under 4 meV more in the first or 8 meV in the second, and that gain is counted. One that runs out of steps may have up to 50 meV left. The size correction (after Kumagai and Oba) uses a static permittivity of 9 to 55 by axis.", "Each charge's spin was chosen at a k-point that splits degenerate levels, and in PBEsol unless another came close there, so a higher one may be the true one. Only its likeliest places were calculated, so a lower one may have been missed. Only the nearest neighbours are listed, so longer bonds may be left out.", "The remaining notes are on the crystal's structure and ground state.", "In a wide-gap oxide of Ti, V, Nb, Ta, Mo or W, the gap in r²SCAN is typically 0 to 15% below the measured edge of absorption, by our tests."], "caution": "Some of these results are doubtful; see the notes after them.", "structure": {"cell": {"a": 7.06, "b": 7.089, "c": 8.819, "alpha": 103.73, "beta": 89.93, "gamma": 114.7}, "sites": [["Cs", "1a", 0, 0, 0], ["Cs", "1a", 0.311, 0.6888, 1.0077], ["Cs", "1a", 0.6946, 0.318, 1.0157], ["Li", "1a", 0.0445, 0.6405, 0.3747], ["Ti", "1a", -0.0431, 0.3567, 0.6179], ["Ti", "1a", 0.2035, 0.0981, 0.6194], ["Ti", "1a", 0.285, 0.3971, 0.3735], ["Ti", "1a", 0.449, 0.8498, 0.6183], ["Ti", "1a", 0.5464, 0.145, 0.3906], ["Ti", "1a", 0.7107, 0.6037, 0.6191], ["Ti", "1a", 0.803, 0.8811, 0.3741], ["O", "1a", 0.0545, 0.1639, 0.4429], ["O", "1a", 0.1521, 0.4391, 0.2325], ["O", "1a", 0.0967, 0.272, 0.752], ["O", "1a", 0.2063, 0.5736, 0.5653], ["O", "1a", 0.3134, 0.9241, 0.4522], ["O", "1a", 0.3347, 1.0096, 0.7559], ["O", "1a", 0.3989, 0.2137, 0.2563], ["O", "1a", 0.4502, 0.3349, 0.5756], ["O", "1a", 0.5532, 0.6628, 0.4389], ["O", "1a", 0.6023, 0.7772, 0.7509], ["O", "1a", 0.6567, 0.9834, 0.2566], ["O", "1a", 0.6967, 0.0887, 0.5751], ["O", "1a", 0.7976, 0.4111, 0.4523], ["O", "1a", 0.8911, 0.7357, 0.233], ["O", "1a", 0.8667, 0.5418, 0.7556], ["O", "1a", 0.9388, 0.8413, 0.565]], "relaxed_in": "r²SCAN", "starting_structure": "a guess, made by putting other elements into another crystal's structure, and relaxing or resizing it with learned potentials"}, "values": {"host_band_gap_eV": 6.27, "stable_charges": [2, 1, 0, -2], "transition_levels": [{"charges": "+2/+1", "above_valence_band_eV": 1.6, "below_conduction_band_eV": 4.67}, {"charges": "+1/0", "above_valence_band_eV": 2.71, "below_conduction_band_eV": 3.56}, {"charges": "0/-2", "above_valence_band_eV": 3.63, "below_conduction_band_eV": 2.64}]}, "ground_state": {"method": "r²SCAN", "program": "our DFT code", "energy_above_hull_meV_per_atom": 0, "magnetic_order": "none"}, "notes_on_the_results": {"notes": ["VASP then ran DD-RSH-CAM on five of the defect's structures and on the perfect cell, with the atoms held. Those are the states that were stable in r²SCAN or might become so, and the hybrid hasn't tested any other charge. The valence-band top is the perfect cell's highest level, moved by r²SCAN's step from its k-point to the true top, and the gap of 6.3 eV is DD-RSH-CAM's by our DFT code. DD-RSH-CAM's share of exact exchange falls from 100% at short range to 24% at long range, which is the inverse of the crystal's electronic permittivity, and is half way between at 0.4 Å. Where a band edge is made of d levels whose shell isn't full, DD-RSH-CAM's gap can be far too wide: by 1 to 3 eV in the monoxides from MnO to NiO (Liu et al., 2020, J. Phys.: Condens. Matter 32, 015502). In our tests it is 0.7 eV too wide in TiO₂, whose shell is empty, and in LiCoO₂, whose cobalt has no moment, it is 6.5 eV where HSE06 gives 4.2.", "As the Fermi level rises through the gap, the defect's charge goes from +2 to +1, then 0, then −2. (+2/+1) lies 1.60 eV above the valence-band top and 4.67 eV below the conduction-band bottom. (+1/0) lies 2.71 eV above the valence-band top and 3.56 eV below the conduction-band bottom. (0/−2) lies 3.63 eV above the valence-band top and 2.64 eV below the conduction-band bottom. It takes more than one electron at once (negative U), and there the charge −1 lies 0.49 eV higher.", "Counting from the valence-band top, the study from r²SCAN's energies, in HSE06's gap of 4.6 eV, has (+2/+1) at 0.79 eV; (+1/0) at 1.49 eV; (0/−2) at 2.38 eV. That puts (+2/+1) 3.77 eV, (+1/0) 3.07 eV and (0/−2) 2.18 eV below HSE06's conduction-band bottom.", "At a charge of −2, it has 1 Ti at 1.70 Å, and one Ti atom has moved 1.0 Å towards it. At a charge of 0, it has 1 O at 1.49 Å, and one Cs atom has moved 1.0 Å towards it. At a charge of +1, with one unpaired electron and 93% of the atoms' spin on two O, it has 1 O at 1.33 Å. At a charge of +2, with two unpaired electrons and 89% of the atoms' spin on two O, it has 1 O at 1.26 Å, and one Cs atom has moved 1.1 Å away from it.", "At a charge of +2, DD-RSH-CAM leaves a force of 4.8 eV/Å, net of any in the perfect cell, on an atom, so that state might gain up to some tenths of an eV by relaxing.", "In the study in r²SCAN, the last hole at a charge of +2 is bound hardly more deeply, if at all, than one that traps itself in the perfect crystal, which gains 0.66 eV with its self-interaction avoided. So it may belong or pass to the host, and that charge may not be stable.", "The remaining notes are on the crystal's structure and ground state.", "The crystal's relaxation moved far from the starting structure."], "on_the_method": {"known_error": "This sort of defect wasn't checked systematically, but donors' levels deeper than 0.1 eV were 0.4 eV from measured ones on average, and anion vacancies' 0.2 eV."}}, "run_times": {"this_property": ["Our DFT code, r²SCAN DFPT permittivity and Born charges with their ground state (27 atoms, 24 k-points, further k-points of its own for the field's response): 19 s on 16 vCPUs (AMD EPYC).", "Our DFT code, RPA@r²SCAN dielectric matrix at one q-point with its ground state (27 atoms, 2 k-points, 1,615 empty bands, 150 eV screening cutoff): 80 s on 16 vCPUs (Intel Xeon).", "Our DFT code, DD-RSH-CAM single point (27 atoms, 18 k-points): 1.9 min on 16 vCPUs (AMD EPYC).", "Our DFT code, DD-RSH-CAM's screened stand-in single point with band energies (27 atoms, 18 k-points, bands at 4 k-points): 3.5 min on 16 vCPUs (AMD EPYC).", "Our DFT code, r²SCAN single point (27 atoms, 24 k-points): 28 s on 4 vCPUs (Intel Xeon).", "Our DFT code, HSE06 single point with band energies (27 atoms, 18 k-points, bands at 4 k-points): 3.1 min on 16 vCPUs (Intel Xeon).", "Our DFT code, r²SCAN single point with band energies (27 atoms, 48 k-points, bands at 4 k-points): 10 s on 16 vCPUs (AMD EPYC).", "Our DFT code, r²SCAN DFPT Γ-point phonons, permittivity and Born charges with their ground state (27 atoms, 24 k-points, further k-points of its own for the field's response): 76 s on 16 vCPUs (AMD EPYC).", "pydefect, finite-size charge corrections, 21 runs: 2 to 4 s each on 4 vCPUs (AMD EPYC), summing to 67 s.", "Its runs, timed or not, include those on the perfect crystal, and the semilocal search for the defect's structures."]}}